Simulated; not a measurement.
{"formula": "Tl2GaBr3", "space_group": "Immm", "property": "relaxed structure and formation energy", "method": {"name": "r²SCAN+rVV10", "program": "our DFT code"}, "notes": ["A learned potential took the relaxation's first steps, and DFT finished it. No distortion of lower symmetry was looked for, except any that an order of spins or orbitals brings, so the crystal may be unstable against one.", "The values with spin–orbit coupling rest on a further run, with no atom moved. All the others leave it out. In our tests on six compounds, our DFT code and VASP differed by 0.01 eV per atom on average in the coupling's effect on the formation energy.", "The hull is built from a list of measured and predicted phases of these elements, in the same method. Most of those were relaxed by a learned potential and then loosely by DFT, which in a few left the potential's cell as it was.", "Without spin–orbit coupling, which lowers free atoms of Tl, Pb, Bi and Po, the cohesive energy is too high.", "A label such as Br1 counts that element's sites, in the structure's order.", "The formation energy is relative to hcp Tl, α-Ga and solid Br₂.", "Our list of phases has no other structure of this formula, so none was compared.", "Without spin–orbit coupling, the gap in r²SCAN+rVV10 of a halide of Tl or Pb is typically about 10% too narrow.", "With spin–orbit coupling a gap in r²SCAN+rVV10 is usually too narrow, so it needn't be nearer the real one than the gap without."], "values": {"formation_energy_eV_per_atom": -0.762, "energy_above_hull_meV_per_atom": 106, "cohesive_energy_eV_per_atom": 2.79, "band_gap_eV": 1.93, "gap_is_direct": true, "least_direct_gap_eV": 1.93, "density_g_per_cm3": 5.87, "volume_Å3_per_atom": 33.88, "magnetic_order": "none", "formation_energy_with_spin_orbit_eV_per_atom": -0.706, "band_gap_with_spin_orbit_eV": 1.78, "least_direct_gap_with_spin_orbit_eV": 1.78, "dimensions_of_bonding": 3, "is_polar": false, "nearest_neighbours_Å": {"Ga–Br": 3.1, "Tl–Br": 3.25}, "neighbours": {"Tl": "6 Br (2 at 3.25, 2 at 3.26 and 2 at 3.33 Å) [TlBr₆ octahedron, angles 86 to 93°]", "Ga": "6 Br (4 at 3.10 and 2 at 3.24 Å) [GaBr₆ octahedron, angles 86 to 94°]", "Br1": "2 Ga at 3.24 Å and 4 Tl at 3.26 Å", "Br2": "2 Ga at 3.10 Å and 4 Tl (2 at 3.25 and 2 at 3.33 Å)"}, "lowest_mixture_of_other_formulas": [{"formula": "TlBr", "space_group": "Pm-3m", "share_of_atoms": 0.5, "formation_energy_eV_per_atom": -0.954, "structure_is_from": "the Materials Project"}, {"formula": "TlGaBr3", "space_group": "P2_1/c", "share_of_atoms": 0.417, "formation_energy_eV_per_atom": -0.938, "structure_is_from": "Alexandria"}, {"formula": "Ga", "share_of_atoms": 0.083}], "energy_above_that_mixture_meV_per_atom": 106}, "structure": {"cell": {"a": 4.53, "b": 6.488, "c": 13.834}, "sites": [["Tl", "4i", 0, 0, 0.3302], ["Ga", "2a", 0, 0, 0], ["Br", "2d", 0.5, 0, 0.5], ["Br", "4j", 0.5, 0, 0.1533]], "relaxed_in": "r²SCAN+rVV10", "before_relaxation": {"source": "a calculated one from the Alexandria database", "space_group": "Immm", "cell": {"a": 4.631, "b": 6.629, "c": 14.103}, "sites": [["Tl", "4i", 0, 0, 0.3316], ["Ga", "2a", 0, 0, 0], ["Br", "2d", 0.5, 0, 0.5], ["Br", "4j", 0.5, 0, 0.1536]]}}, "notes_on_the_results": {"notes": ["Through its 6 Br, Tl shares edges with 7 Tl and 5 Ga, and corners with 4 Tl (Tl–Br–Tl 172 to 180°) and 2 Ga. Through its 6 Br, Ga shares edges with 10 Tl and 2 Ga, and corners with 4 Tl and 2 Ga (Ga–Br–Ga 180°).", "No moments survive from a start with parallel spins.", "The band gap is direct, at the zone-boundary point k = (0.5, 0.5, 0). Here k is in the reciprocal axes of the conventional cell."], "on_the_method": {"known_error": "On compounds with a large volume per atom in our tests, it missed measured formation enthalpies by 0.06 eV per atom and volumes by 1.7% on average. Its competing phases and elements may have used any of our builds. Put on one zero, their energies agreed within 0.13 meV per atom in nine of ten, but about one magnetic run in fifty ended in another state."}}, "run_times": {"relaxation_and_ground_state": ["The learned potential PET-MAD, first guess at the structure, which DFT may not use (6 atoms): 13 s on 4 vCPUs (AMD EPYC).", "Our DFT code, r²SCAN+rVV10 single point, 2 runs (6 atoms): 4 s (36 k-points) and 16 s (48 k-points, spin-polarised) on 4 vCPUs (Intel Xeon).", "Our DFT code, r²SCAN+rVV10 relaxation (6 atoms, 48 k-points, 6 steps): 8 s on 4 vCPUs (Intel Xeon).", "Our DFT code, r²SCAN+rVV10 relaxation (6 atoms, 192 k-points, 4 steps): 9 s on 16 vCPUs (Intel Xeon).", "Our DFT code, r²SCAN+rVV10 single point with band energies, 2 runs (6 atoms, 48 k-points): 5 s (bands at 35 k-points) and 10 s (bands at 78 k-points) on 4 vCPUs (Intel Xeon).", "Our DFT code, r²SCAN+rVV10+SOC single point with band energies (6 atoms, 36 k-points, bands at 8 k-points): 7 s on 4 vCPUs (Intel Xeon).", "Our DFT code, r²SCAN+rVV10+SOC single point with band energies (6 atoms, 36 k-points, with a search for the band edges over many further k-points): 7 s on 16 vCPUs (Intel Xeon).", "Together these used 8.5 vCPU-minutes."]}}